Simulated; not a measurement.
{"formula": "CoSi", "space_group": "Pm-3m", "property": "lattice thermal conductivity", "of": {"temperature_K": 300}, "method": {"name": "the phonons' Boltzmann equation with three-phonon, four-phonon and isotope scattering but none by electrons or spins, and wave-like tunnelling between branches, on forces from r²SCAN", "program": "The DFT code, phono3py 4.13 and FourPhonon 1.3, with our own scripts for the force constants", "known_error": "In our test on six metals, against the lattice's part in published calculations that have the electrons' scattering, three came within 15% and three were about 2 to 4 times too high, and four carbides and nitrides that we checked for their high values were 4 to 9 times too high."}, "notes": ["The conductivity is a mean over directions, for the perfect lattice as it is at 0 K, whether or not that survives to this temperature.", "The force constants were fitted to the forces in 72 randomly displaced supercells, without the long-range forces of Born charges, which need a gap.", "The forces are those of the ferromagnetic state that was calculated, at 0 K. Heat that the spins carry is left out, and so is their scattering of phonons. That scattering would lower the lattice's part, above all where the spins are disordered.", "In r²SCAN the crystal has no gap, or one of under 0.1 eV. Heat that electrons carry, which is most of a good metal's, is left out, and so is their scattering of phonons. In our test, InAs, InSb and black phosphorus, whose calculated gaps are under 0.1 eV, came within 13% of their measured conductivities. Cu, TiC and θ-TaN came within 15% of the lattice's part in published calculations that have that scattering, but W was 4 times as high. Al was about 2 to 3.5 times as high as published even without it. TiN, HfN, TaC and NbC, which were checked for their high values, were 4 to 9 times as high as published lattice parts.", "The strongest bonds set the cubic forces' share, which says little of a loosely held atom.", "The carriers' medians are weighted by the heat that each mode carries, and that of the free path needn't be the product of the other two. These medians follow whichever modes still carry the heat, so more scattering can raise them.", "Branches are counted from the lowest at each wavevector.", "The phonons' mesh has 9,261 wavevectors, and a listed mode's share of the heat is that of all its equivalent wavevectors together. The modes nearest Γ also stand for the longer waves that the mesh misses, so their shares, and those of the lowest frequencies, depend on the mesh.", "Tunnelling between branches is in the conductivity, and is left out of the shares of the heat and of the medians. Tunnelling isn't calculated again for any figure in grains, with one isotope or without four-phonon scattering.", "The grains' walls are taken to scatter every phonon.", "The heat capacity and the diffusivity too are the vibrations' alone.", "The supercells' electrons are smeared by 0.2 eV, which weakens any anomaly that comes from the Fermi surface.", "Wavevectors q are in the reciprocal axes of the conventional cell.", "The remaining notes are on the crystal's structure and ground state.", "A real form can lie above another if it is made at high pressure or temperature. DFT can also misrank two forms, as r²SCAN puts rutile above anatase, and hcp Co above bcc.", "r²SCAN puts the magnetic metals Cr, Fe and Co too low in energy beside many of their compounds, so one that has been made can seem unstable, most of all where that element is among its competing phases.", "r²SCAN can give a metal moments that are too large, or that the real one lacks, and can choose the wrong order."], "caution": "Some of these results are doubtful; see the notes after them.", "structure": {"cell": {"a": 2.763}, "sites": [["Co", "1a", 0, 0, 0], ["Si", "1b", 0.5, 0.5, 0.5]], "relaxed_in": "r²SCAN", "starting_structure": "a calculated one from the Materials Project"}, "values": {"conductivity_W_per_m_K": 11, "isotopically_pure_conductivity_W_per_m_K": 11, "conductivity_in_100_nm_grains_W_per_m_K": 9.4, "lattice_thermal_diffusivity_mm2_per_s": 3.2, "isochoric_heat_capacity_MJ_per_m3_K": 3.43, "heat_carriers": {"median_free_path_nm": 9.6, "median_speed_km_per_s": 3.1, "median_lifetime_ps": 2.6, "percent_of_heat_capacity_that_carries_half_the_heat": 7.1}, "frequency_below_which_heat_is_carried_cm-1": {"50%": 153, "90%": 241}, "percent_of_heat_by_frequency_cm-1": {"0 to 50": 10, "50 to 100": 17, "100 to 150": 22, "150 to 200": 24, "200 to 250": 17, "250 to 300": 3, "300 to 350": 6, "over 350": 1}, "percent_of_heat_by_branch": {"1": 28, "2": 27, "3": 36, "4": 4, "5": 4, "6": 2}, "modes_that_carry_the_most_heat": [{"branch": 3, "at": "q = (1/21, 0, 0)", "equivalent_wavevectors": 6, "frequency_cm-1": 39, "speed_km_per_s": 6.6, "lifetime_ps": 46, "percent_of_heat": 4.2}, {"branch": 3, "at": "q = (1/21, 1/21, 0)", "equivalent_wavevectors": 12, "frequency_cm-1": 59, "speed_km_per_s": 6.9, "lifetime_ps": 14, "percent_of_heat": 2.5}, {"branch": 3, "at": "q = (2/21, 1/21, 0)", "equivalent_wavevectors": 24, "frequency_cm-1": 88, "speed_km_per_s": 6.4, "lifetime_ps": 5.5, "percent_of_heat": 1.4}, {"branch": 2, "at": "q = (1/21, 0, 0)", "equivalent_wavevectors": 6, "frequency_cm-1": 23, "speed_km_per_s": 3.9, "lifetime_ps": 36, "percent_of_heat": 1.2}, {"branch": 1, "at": "q = (1/21, 0, 0)", "equivalent_wavevectors": 6, "frequency_cm-1": 23, "speed_km_per_s": 3.9, "lifetime_ps": 36, "percent_of_heat": 1.2}, {"branch": 3, "at": "q = (2/21, 1/21, 1/21)", "equivalent_wavevectors": 24, "frequency_cm-1": 99, "speed_km_per_s": 6.3, "lifetime_ps": 4.8, "percent_of_heat": 1.2}, {"branch": 3, "at": "q = (1/7, 2/21, 1/21)", "equivalent_wavevectors": 48, "frequency_cm-1": 141, "speed_km_per_s": 5.2, "lifetime_ps": 3.8, "percent_of_heat": 1.2}, {"branch": 3, "at": "q = (1/21, 1/21, 1/21)", "equivalent_wavevectors": 8, "frequency_cm-1": 73, "speed_km_per_s": 6.9, "lifetime_ps": 10, "percent_of_heat": 1.1}], "heat_capacity_weighted_anharmonic_linewidth_percent_of_frequency": 1.4, "cubic_forces_at_classical_thermal_displacements_percent_of_harmonic": 19, "four_phonon_percent_of_heat_carrying_phonons_scattering": 7, "tunnelling_percent_of_conductivity": 1}, "measured": ["Measured on CoSi (P213): thermal conductivity 19 W/(m K).", "Measured on CoSi (P213): thermal conductivity 20.6 W/(m K) (293 K)."], "ground_state": {"method": "r²SCAN", "program": "dft", "energy_above_hull_meV_per_atom": 154, "magnetic_order": "ferromagnetic"}, "notes_on_the_results": {"notes": ["These force constants put the top of the spectrum at 397 cm⁻¹, where frozen waves give 421, so the fit is doubtful.", "The conductivity would be 10% higher without four-phonon scattering, and 7% lower in the relaxation-time approximation.", "Our own correction for the longest sound waves, which phono3py's mesh samples poorly, gives 5% of the conductivity.", "A separate calculation of its harmonic spectrum, by frozen waves, found no imaginary mode at its own wavevectors.", "The remaining notes are on the crystal's structure and ground state.", "The crystal lies 154 meV per atom above another structure of this formula, a measured one (COD 1010036) in space group P2_13."]}, "run_times": {"this_property": ["Drawing of randomly displaced supercells: 1 s on 4 vCPUs (AMD EPYC).", "r²SCAN single point, 76 runs (spin-polarised): from 13 s (20 atoms, 4×4×4 k-mesh) to 90 s (30 atoms, 150 k-points) on 16 vCPUs, summing to 35 min.", "phono3py and FourPhonon, phonon Boltzmann transport with three-phonon scattering and randomly sampled four-phonon processes, after a fit of force constants to given forces (2 atoms, 9,261 three-phonon q-points): 3.0 min on 16 vCPUs (AMD EPYC).", "Together these used 10 vCPU-hours."]}}